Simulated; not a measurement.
{"series": "AlN with 12 X on cation sites and 12 Ge on cation sites, in a cell of 48 formula units, stress-free", "what_changes": "the element X", "about": "These values are gathered from the members' own records, and the series may have further members that aren't given here. A pair of members is compared in the methods that have both. The methods disagree on it if two put it in opposite orders, each by more than any stated margin, and it's otherwise too close to tell if one is within that margin. Signs are counted likewise. A percentage is null where the mean size is within the margin. Agreement between methods doesn't show that they're right.", "quantities": [{"quantity": "the rock salt phase's energy over the wurtzite phase's, in meV per formula unit", "methods_and_checks": ["DFT, from structures that the learned potential PET-MAD proposed. Each semilocal functional has its own relaxations, and any other method is a single point on those of r²SCAN+rVV10. Rock salt's cations are always quasi-random. The nearest checks against measurements follow, for r²SCAN+rVV10. The dopant's share past which rock salt is lower than wurtzite, against where it first appears in films: 33% off on 4 values (mark 25%). This missed our marks. It's 49% against 35 to 40% in AlScN, 37% against 58% in ZnMgO, and 19% against 30% in AlCrN."], "members": [{"member": "Be", "r²SCAN+rVV10": 593.2, "r²SCAN": 626.9, "PBEsol": 503.4, "LDA": 501.2, "HSE06": 596.8}, {"member": "Mg", "r²SCAN+rVV10": 334.6, "r²SCAN": 380.0, "PBEsol": 260.2, "LDA": 245.2, "HSE06": 355.0}, {"member": "Ca", "note": "Its own record lists a doubt. In r²SCAN, the rock salt phase distorted past our own limit of 0.40 Å rms.", "r²SCAN+rVV10": 361.7, "PBEsol": 294.5, "LDA": 283.0, "HSE06": 386.2}, {"member": "Sr", "note": "No value, as the rock salt phase distorted past our own limit of 0.40 Å rms."}, {"member": "Zn", "r²SCAN+rVV10": 555.4, "r²SCAN": 603.0, "PBEsol": 482.2, "LDA": 483.3, "HSE06": 576.9}], "agreement": {"margin": 2.0, "all methods": {"on_each_member's_sign": {"agree": 4, "disagree": 0}, "on_each_pair's_order": {"agree": 6, "disagree": 0}}, "PBEsol against r²SCAN+rVV10": {"on_each_member's_sign": {"agree": 4, "disagree": 0}, "on_each_pair's_order": {"agree": 6, "disagree": 0}, "mean_difference": -76.2, "mean_absolute_difference_as_percent_of_the_mean_size": 16.5, "mean_absolute_difference_in_changes_between_members_as_percent_of_their_mean_size": 7.1}, "LDA against r²SCAN+rVV10": {"on_each_member's_sign": {"agree": 4, "disagree": 0}, "on_each_pair's_order": {"agree": 6, "disagree": 0}, "mean_difference": -83.1, "mean_absolute_difference_as_percent_of_the_mean_size": 18.0, "mean_absolute_difference_in_changes_between_members_as_percent_of_their_mean_size": 7.3}, "HSE06 against r²SCAN+rVV10": {"on_each_member's_sign": {"agree": 4, "disagree": 0}, "on_each_pair's_order": {"agree": 6, "disagree": 0}, "mean_difference": 17.5, "mean_absolute_difference_as_percent_of_the_mean_size": 3.8, "mean_absolute_difference_in_changes_between_members_as_percent_of_their_mean_size": 6.6}, "r²SCAN against r²SCAN+rVV10": {"on_each_member's_sign": {"agree": 3, "disagree": 0}, "on_each_pair's_order": {"agree": 3, "disagree": 0}, "mean_difference": 42.2, "mean_absolute_difference_as_percent_of_the_mean_size": 8.5, "mean_absolute_difference_in_changes_between_members_as_percent_of_their_mean_size": 5.4}}}, {"quantity": "the wurtzite phase's gap, in eV", "methods_and_checks": ["DFT, from structures that the learned potential PET-MAD proposed. Each semilocal functional has its own relaxations, and any other method is a single point on those of r²SCAN+rVV10. The gap counts a defect's level. The nearest checks against measurements follow. The HSE06 gap, against AlScN, AlBN, AlYN and ZnMgO films: 12% off on 13 values (mark 10%); the changes are 39% off; 7 of 8 go the right way. This missed our marks."], "members": [{"member": "Be", "r²SCAN+rVV10": 3.21, "r²SCAN": 3.21, "PBEsol": 2.61, "LDA": 2.8, "HSE06": 4.09}, {"member": "Mg", "r²SCAN+rVV10": 2.23, "r²SCAN": 2.22, "PBEsol": 1.72, "LDA": 1.91, "HSE06": 3.09}, {"member": "Ca", "r²SCAN+rVV10": 1.6, "r²SCAN": 1.59, "PBEsol": 1.18, "LDA": 1.35, "HSE06": 2.42}, {"member": "Sr", "r²SCAN+rVV10": 1.2, "r²SCAN": 1.21, "PBEsol": 0.81, "LDA": 0.96, "HSE06": 1.99}, {"member": "Zn", "r²SCAN+rVV10": 1.74, "r²SCAN": 1.75, "PBEsol": 1.3, "LDA": 1.48, "HSE06": 2.68}], "agreement": {"margin": 0.03, "all methods": {"on_each_member's_sign": {"agree": 5, "disagree": 0}, "on_each_pair's_order": {"agree": 10, "disagree": 0}}, "r²SCAN against r²SCAN+rVV10": {"on_each_member's_sign": {"agree": 5, "disagree": 0}, "on_each_pair's_order": {"agree": 10, "disagree": 0}, "mean_difference": 0.0, "mean_absolute_difference_as_percent_of_the_mean_size": 0.4, "mean_absolute_difference_in_changes_between_members_as_percent_of_their_mean_size": 1.3}, "PBEsol against r²SCAN+rVV10": {"on_each_member's_sign": {"agree": 5, "disagree": 0}, "on_each_pair's_order": {"agree": 10, "disagree": 0}, "mean_difference": -0.472, "mean_absolute_difference_as_percent_of_the_mean_size": 23.6, "mean_absolute_difference_in_changes_between_members_as_percent_of_their_mean_size": 11.0}, "LDA against r²SCAN+rVV10": {"on_each_member's_sign": {"agree": 5, "disagree": 0}, "on_each_pair's_order": {"agree": 10, "disagree": 0}, "mean_difference": -0.296, "mean_absolute_difference_as_percent_of_the_mean_size": 14.8, "mean_absolute_difference_in_changes_between_members_as_percent_of_their_mean_size": 8.8}, "HSE06 against r²SCAN+rVV10": {"on_each_member's_sign": {"agree": 5, "disagree": 0}, "on_each_pair's_order": {"agree": 10, "disagree": 0}, "mean_difference": 0.858, "mean_absolute_difference_as_percent_of_the_mean_size": 43.0, "mean_absolute_difference_in_changes_between_members_as_percent_of_their_mean_size": 7.7}}}, {"quantity": "the barrier to uniform reversal by the layered hexagonal structure, in meV per formula unit", "methods_and_checks": ["DFT, from structures that the learned potential PET-MAD proposed. Each semilocal functional has its own relaxations, and any other method is a single point on those of r²SCAN+rVV10. A barrier is its top over the starting state, so it leaves out the larger climb from any lower structure on the way. Barriers have no measured values. The nearest checks against measurements follow, for r²SCAN+rVV10. The steepest slope of a uniform reversal's energy against its polarisation, in stress-free cells, against alloy films' coercive fields: 4.0 times as large on 9 values (mark 50%). This missed our marks. In clamped AlScN it's 6 times. Films switch by nuclei and moving walls. That slope's relative changes, against those of coercive fields: the changes are 39% off; 12 of 14 go the right way. This met our marks."], "members": [{"member": "Be", "r²SCAN+rVV10": 376.2, "r²SCAN": 381.3, "PBEsol": 341.7, "LDA": 349.0, "HSE06": 373.5}, {"member": "Mg", "r²SCAN+rVV10": 265.3, "r²SCAN": 276.1, "PBEsol": 232.5, "LDA": 230.9, "HSE06": 269.2}, {"member": "Ca", "r²SCAN+rVV10": 297.1, "r²SCAN": 307.1, "PBEsol": 249.3, "LDA": 245.4, "HSE06": 303.8}, {"member": "Sr", "note": "No value, as the reversed state had 1 of its 24 columns turn back."}, {"member": "Zn", "r²SCAN+rVV10": 377.1, "r²SCAN": 386.3, "PBEsol": 342.2, "LDA": 350.3, "HSE06": 376.9}], "agreement": {"margin": 2.0, "all methods": {"on_each_member's_sign": {"agree": 4, "disagree": 0}, "on_each_pair's_order": {"agree": 5, "disagree": 0, "too_close_to_tell": 1}}, "r²SCAN against r²SCAN+rVV10": {"on_each_member's_sign": {"agree": 4, "disagree": 0}, "on_each_pair's_order": {"agree": 5, "disagree": 0, "too_close_to_tell": 1}, "mean_difference": 8.78, "mean_absolute_difference_as_percent_of_the_mean_size": 2.7, "mean_absolute_difference_in_changes_between_members_as_percent_of_their_mean_size": 4.3}, "PBEsol against r²SCAN+rVV10": {"on_each_member's_sign": {"agree": 4, "disagree": 0}, "on_each_pair's_order": {"agree": 5, "disagree": 0, "too_close_to_tell": 1}, "mean_difference": -37.5, "mean_absolute_difference_as_percent_of_the_mean_size": 11.4, "mean_absolute_difference_in_changes_between_members_as_percent_of_their_mean_size": 11.0}, "LDA against r²SCAN+rVV10": {"on_each_member's_sign": {"agree": 4, "disagree": 0}, "on_each_pair's_order": {"agree": 5, "disagree": 0, "too_close_to_tell": 1}, "mean_difference": -35.0, "mean_absolute_difference_as_percent_of_the_mean_size": 10.6, "mean_absolute_difference_in_changes_between_members_as_percent_of_their_mean_size": 19.8}, "HSE06 against r²SCAN+rVV10": {"on_each_member's_sign": {"agree": 4, "disagree": 0}, "on_each_pair's_order": {"agree": 5, "disagree": 0, "too_close_to_tell": 1}, "mean_difference": 1.92, "mean_absolute_difference_as_percent_of_the_mean_size": 1.0, "mean_absolute_difference_in_changes_between_members_as_percent_of_their_mean_size": 7.8}}}, {"quantity": "the barrier on the lowest free path found, in meV per formula unit", "methods_and_checks": ["DFT, from structures that the learned potential PET-MAD proposed. Each semilocal functional has its own relaxations, and any other method is a single point on those of r²SCAN+rVV10. A barrier is its top over the starting state, so it leaves out the larger climb from any lower structure on the way. On a free path the rows of atoms needn't reverse in step, so its barrier depends on the cell's size. The main method is r²SCAN+rVV10. The other methods have only the saddle that is highest in the main one. Barriers have no measured values. The nearest checks against measurements follow, for r²SCAN+rVV10. The steepest slope of a uniform reversal's energy against its polarisation, in stress-free cells, against alloy films' coercive fields: 4.0 times as large on 9 values (mark 50%). This missed our marks. In clamped AlScN it's 6 times. Films switch by nuclei and moving walls. That slope's relative changes, against those of coercive fields: the changes are 39% off; 12 of 14 go the right way. This met our marks."], "members": [{"member": "Be", "r²SCAN+rVV10": 91.6, "r²SCAN": 87.4, "PBEsol": 90.4, "LDA": 94.8, "HSE06": 88.1}, {"member": "Mg", "r²SCAN+rVV10": 93.4, "r²SCAN": 90.2, "PBEsol": 89.5, "LDA": 92.6, "HSE06": 88.8}, {"member": "Ca", "r²SCAN+rVV10": 42.5, "r²SCAN": 41.6, "PBEsol": 38.9, "LDA": 40.4, "HSE06": 41.5}, {"member": "Sr", "note": "No value, for a reason that its own record gives."}, {"member": "Zn", "r²SCAN+rVV10": 104.3, "r²SCAN": 100.8, "PBEsol": 99.2, "LDA": 103.7, "HSE06": 99.7}], "agreement": {"margin": 2.0, "all methods": {"on_each_member's_sign": {"agree": 4, "disagree": 0}, "on_each_pair's_order": {"agree": 5, "disagree": 1}}, "r²SCAN against r²SCAN+rVV10": {"on_each_member's_sign": {"agree": 4, "disagree": 0}, "on_each_pair's_order": {"agree": 5, "disagree": 0, "too_close_to_tell": 1}, "mean_difference": -2.95, "mean_absolute_difference_as_percent_of_the_mean_size": 3.6, "mean_absolute_difference_in_changes_between_members_as_percent_of_their_mean_size": 5.4}, "PBEsol against r²SCAN+rVV10": {"on_each_member's_sign": {"agree": 4, "disagree": 0}, "on_each_pair's_order": {"agree": 5, "disagree": 0, "too_close_to_tell": 1}, "mean_difference": -3.45, "mean_absolute_difference_as_percent_of_the_mean_size": 4.2, "mean_absolute_difference_in_changes_between_members_as_percent_of_their_mean_size": 6.4}, "LDA against r²SCAN+rVV10": {"on_each_member's_sign": {"agree": 4, "disagree": 0}, "on_each_pair's_order": {"agree": 5, "disagree": 0, "too_close_to_tell": 1}, "mean_difference": -0.075, "mean_absolute_difference_as_percent_of_the_mean_size": 2.0, "mean_absolute_difference_in_changes_between_members_as_percent_of_their_mean_size": 8.6}, "HSE06 against r²SCAN+rVV10": {"on_each_member's_sign": {"agree": 4, "disagree": 0}, "on_each_pair's_order": {"agree": 5, "disagree": 0, "too_close_to_tell": 1}, "mean_difference": -3.43, "mean_absolute_difference_as_percent_of_the_mean_size": 4.1, "mean_absolute_difference_in_changes_between_members_as_percent_of_their_mean_size": 6.4}}}, {"quantity": "the polarisation that reverses by the layered hexagonal structure, in μC/cm²", "methods_and_checks": ["DFT, from structures that the learned potential PET-MAD proposed. Each semilocal functional has its own relaxations, and any other method is a single point on those of r²SCAN+rVV10. The nearest checks against measurements follow, for r²SCAN+rVV10. The polarisation, against the remanent one of AlScN, AlBN, AlYN, AlGdN, GaScN and ZnMgO films: 7% off on 15 values (mark 10%); the changes are 37% off; 6 of 6 go the right way. This met our marks."], "members": [{"member": "Be", "r²SCAN+rVV10": 143.9, "r²SCAN": 143.4, "PBEsol": 143.1, "LDA": 145.6}, {"member": "Mg", "r²SCAN+rVV10": 130.6, "r²SCAN": 130.3, "PBEsol": 129.6, "LDA": 131.9}, {"member": "Ca", "r²SCAN+rVV10": 119.0, "r²SCAN": 118.6, "PBEsol": 118.3, "LDA": 120.2}, {"member": "Sr", "note": "No value, as the reversed state had 1 of its 24 columns turn back."}, {"member": "Zn", "r²SCAN+rVV10": 136.1, "r²SCAN": 135.6, "PBEsol": 135.6, "LDA": 138.2}], "agreement": {"margin": 0.3, "all methods": {"on_each_member's_sign": {"agree": 4, "disagree": 0}, "on_each_pair's_order": {"agree": 6, "disagree": 0}}, "r²SCAN against r²SCAN+rVV10": {"on_each_member's_sign": {"agree": 4, "disagree": 0}, "on_each_pair's_order": {"agree": 6, "disagree": 0}, "mean_difference": -0.425, "mean_absolute_difference_as_percent_of_the_mean_size": 0.3, "mean_absolute_difference_in_changes_between_members_as_percent_of_their_mean_size": 0.9}, "PBEsol against r²SCAN+rVV10": {"on_each_member's_sign": {"agree": 4, "disagree": 0}, "on_each_pair's_order": {"agree": 6, "disagree": 0}, "mean_difference": -0.75, "mean_absolute_difference_as_percent_of_the_mean_size": 0.6, "mean_absolute_difference_in_changes_between_members_as_percent_of_their_mean_size": 2.0}, "LDA against r²SCAN+rVV10": {"on_each_member's_sign": {"agree": 4, "disagree": 0}, "on_each_pair's_order": {"agree": 6, "disagree": 0}, "mean_difference": 1.57, "mean_absolute_difference_as_percent_of_the_mean_size": 1.2, "mean_absolute_difference_in_changes_between_members_as_percent_of_their_mean_size": 3.9}}}]}